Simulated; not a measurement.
{"formula": "CdZn4Se5", "space_group": "I-4m2", "property": "point defect", "of": {"defect": "Zn vacancy", "site": ["Zn", "4e", 0, 0, 0.3944]}, "method": {"name": "r²SCAN supercell at one k-point, searched from several starting structures in PBEsol, corrected for its size, and set against HSE06's band edges", "program": "VASP 6.6.1, with our DFT code for the band edges and the permittivity, and pydefect 0.10.1 for the correction", "known_error": "This sort of defect wasn't checked systematically, but donors' levels deeper than 0.1 eV were 0.4 eV from measured ones on average, and anion vacancies' 0.6 eV, and localised holes were up to 0.8 eV too deep; formation energies were 0.5 eV off for Schottky and Frenkel pairs, nearly all in halides, and a like calculation of neutral oxygen vacancies was 0.8 eV off."}, "notes": ["At a charge of 0 or above, the vacancy's holes can bond the anions around it in many ways. So further starting structures brought those anions together, or moved one towards the empty site. The most promising new structures, if any, were also relaxed in r²SCAN, and count where it finds them clearly lower. A still lower one isn't ruled out.", "The remaining notes are on the crystal's structure and ground state.", "The gap in r²SCAN is typically 20 to 30% too narrow, by our tests."], "caution": "Some of these results are doubtful; see the notes after them.", "values": {"host_band_gap_eV": 2.11, "stable_charges": [2, -1, -2], "further_charges_may_be_stable": true, "transition_levels": [{"charges": "+2/-1", "above_valence_band_eV": null, "below_conduction_band_eV": null}, {"charges": "-1/-2", "above_valence_band_eV": 0.93, "below_conduction_band_eV": 1.18, "kind": "hole localised at the defect"}], "formation_energy_with_fermi_level_at_valence_band_top_eV": {"+3": 1.86, "+2": 1.62, "0": 2.23, "-1": 2.39, "-2": 3.32}, "formation_energy_with_fermi_level_in_mid_gap_eV": 1.21, "growth_for_these_energies": {"favours_the_defect": "most", "chemical_potentials_from_elements_at_0_K_eV": {"Zn": -1.7}, "in_equilibrium_with": ["the phases into which the crystal would decompose, in its place", "elemental Se", "solid ZnSe from the Materials Project"]}, "opposite_growth": {"chemical_potentials_from_elements_at_0_K_eV": {"Zn": -0.17}, "in_equilibrium_with": ["the phases into which the crystal would decompose, in its place", "elemental Cd", "solid CdSe from the Materials Project", "solid ZnSe from the Materials Project"], "adds_to_formation_energy_eV": 1.53}, "unpaired_electrons": {"+2": 0, "-1": 1, "-2": 0}, "capture_of_a_carrier": {"charge_before": -1, "captures": "electron", "zero_phonon_line_eV": 1.18, "relaxation_energy_eV": 0.42, "mean_phonon_energy_meV": 18, "huang_rhys_factor": 23.3, "classical_barrier_to_nonradiative_capture_eV": 0.35, "emission_peak_if_radiative_eV": 0.76, "emission_width_at_300_K_eV": 0.35}}, "structure": {"cell": {"a": 4.057, "c": 28.986}, "sites": [["Cd", "2a", 0, 0, 0], ["Zn", "4e", 0, 0, 0.2019], ["Zn", "4e", 0, 0, 0.3944], ["Se", "2c", 0, 0.5, 0.25], ["Se", "4f", 0, 0.5, 0.0578], ["Se", "4f", 0, 0.5, 0.6537]], "relaxed_in": "r²SCAN", "starting_structure": "a calculated one from the Materials Project"}, "ground_state": {"method": "r²SCAN", "program": "our DFT code", "energy_above_hull_meV_per_atom": 9, "magnetic_order": "none"}, "notes_on_the_results": {"notes": ["Charges from +4 to −2 were calculated, in a supercell of 90 atoms whose images lie 12.2 Å apart. There, at one mean-value k-point, away from Γ, VASP relaxed 36 defect structures with PBEsol, and then, with r²SCAN, the best at each charge that the defect held. A relaxation stops, often at its first step in the second functional, once it is predicted to gain under 4 meV more in the first or 8 meV in the second, and that gain is counted. One that runs out of steps may have up to 50 meV left. The size correction (after Kumagai and Oba) uses a static permittivity of 9.6 to 9.8 by axis. Of two sites it is on the one that is lowest at a charge of −2, by 0.06 eV in PBEsol. Its other charges were started only there, and on another site its levels may differ.", "Aligned by the mean electrostatic potential, HSE06's valence-band top lies 0.32 eV below r²SCAN's, and its conduction-band bottom 0.21 eV above r²SCAN's, whose gap is 1.59 eV with the supercell's settings. Unless it is said below, a deep level stays put while those edges move, so its depth changes by that edge's shift.", "The level (+2/−1) isn't settled, since if the localised hole comes out too deep, it comes out too near the valence band. The crossing (+2/−2) doesn't depend on that, and lies 0.42 eV above the valence-band top. At the level (−1/−2) the hole is localised on a single Se (one with 3 Zn neighbours). Its energy is taken from the orbital that it empties, in the distorted cell with that orbital filled, since r²SCAN would spread it out, and moves with the valence-band top from r²SCAN to HSE06.", "At a charge of −2, its 4 nearest Se (at first 2.46 Å away) move about 0.1 Å inwards. At a charge of +2, one Se atom nearby moves 3.0 Å, into the empty site, and then has 3 Se at 2.56 to 2.58 Å. At a charge of −1 the defect has the localised hole. 60% of its orbital is on one Se. The Se's 3 bonds to Zn, of 2.39 Å, lengthen by 0.08 Å. The Se moves 0.32 Å relative to those neighbours.", "At a charge of 0 it or the atoms near it can rearrange, but the best such structure that was found misses being stable by 0.09 eV where it comes nearest: its 4 nearest Se (at first 2.46 Å away) move by 0.1 to 0.5 Å inwards, and two Se have formed a bond of 2.40 Å.", "These energies put the crystal 9 meV per atom above its competing phases of other formulas, which is within the functional's error, so it is taken as level with them, which narrows the chemical potentials' range or fixes them.", "At a charge of −1 the defect can capture an electron from the conduction-band bottom, which frees 1.18 eV. The atoms then move, by 4.5 amu^½ Å in mass-weighted distance, and give 0.42 eV to phonons, so the emission peaks at 0.76 eV. Of that relaxation, 0.09 eV is the correction for the cell's size, mostly for the ions' polarisation beyond it. The motion and its forces are only those within the cell. By the forces that set off that motion, the phonons' mean energy is 18 meV, and so the Huang–Rhys factor is 23. That makes the band 0.20 eV wide at half its height in the cold, and 0.35 eV at 300 K. The two states' parabolas cross 0.35 eV up, which is the classical barrier to capture without light. Any error in HSE06's gap passes into these energies. Stiff modes rule the phonons' mean energy, so the Huang–Rhys factor is a lower bound. In our tests in GaN, this method's emission peaks were 0.15 to 0.9 eV too low.", "These numbers aren't settled, and are only for information. Counted from the valence-band top, the runs put the level (+2/−1) at 0.26 eV.", "With the Fermi level less than 0.45 eV below the conduction-band bottom its energy is below zero, so it would form until it had pushed the Fermi level back.", "At a charge of +2 it has in effect become Se on Zn's site beside a vacancy of Se. No barrier to that change was calculated, so a plain vacancy may persist, with other levels. Only the nearest neighbours are listed, so longer bonds may be left out.", "The remaining notes are on the crystal's structure and ground state.", "Learned potentials relaxed some other structures of this formula and put them higher, and DFT didn't calculate them, so one may still be lower."]}, "run_times": {"this_property": ["Our DFT code, r²SCAN single point (10 atoms, 49 k-points): 10 s on 4 vCPUs (AMD EPYC).", "Our DFT code, HSE06 single point with band energies (10 atoms, 49 k-points, bands at 1 k-point): 58 s on 16 vCPUs (AMD EPYC).", "Our DFT code, r²SCAN single point with band energies (10 atoms, 81 k-points, bands at 4 k-points): 14 s on 4 vCPUs (AMD EPYC).", "Our DFT code, r²SCAN DFPT Γ-point phonons, permittivity and Born charges with their ground state (10 atoms, 81 k-points, 200-point k-mesh for the density and further k-points of its own for the field's response): 99 s on 16 vCPUs (AMD EPYC).", "pydefect, finite-size charge corrections, 43 runs: 2 to 8 s each on 4 vCPUs, summing to 2.1 min.", "Its runs, timed or not, include those on the perfect crystal, and any on an element, but not those behind its hull of competing phases."]}}